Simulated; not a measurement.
{"material": "amorphous Sb₅₂Te₄₈", "family": "selector and phase-change alloys", "design": {"base": "Sb", "second": "Te", "second_percent": 48, "third": null, "third_percent": 0, "fourth": null, "fourth_percent": 0}, "nominal_atomic_percent": {"Sb": 52.0, "Te": 48.0}, "method": "One cell of this glass, which learned potentials quenched from the melt and DFT then relaxed. One cell's values scatter about the glass's. The melts were cooled under a load, which was chosen to bring six trial glasses near their measured densities. So fast a quench leaves more disorder than a real glass has, and the composition may really crystallise or unmix. VASP then calculated the cells in r²SCAN+rVV10 at one k-point, without spin. A cell counts as relaxed if no force is over 0.15 eV/Å. A learned potential proposes how the ions follow a strain or a field, and directions in which it slides are pinned. That can leave one cell's modulus a fifth too high. The moduli are Voigt's averages, an upper bound. Neighbours are counted within 0.4 Å of the sum of their covalent radii but not across four-membered rings, and their means are over the atoms. The mean bond length averages each kind of bond's median. The formation energy is from the elements' crystals and molecules, whose runs had their own cutoff and k-meshes, with no correction. The electrons' responses are plain r²SCAN's. The spectrum is of independent electrons on a finer mesh, with the empty bands raised by HSE06's shift. Tauc's line is fitted where α is 100,000 to 400,000 per cm. The index is at 1550 nm, from that spectrum alone. The index leaves out the defects' absorption, below the Tauc gap or under 0.25 eV in r²SCAN. A nearly gapless cell's index can be a fifth from the others'.", "check_against_measurements": {"summary": "Against measurements on chalcogenide films and glasses, this method's mean error, and its root-mean-square error in a change, were: density 3% low and 4% (32 cases, and 1 with no value); Young's modulus 14% low and 20% (32 cases); index 7% high and 11% (18 cases); dielectric constant κ 4% high and 24% (8 cases, and 2 with no value); Tauc gap 22% low and 29% (27 cases). Over amorphous materials of all sorts, they were 1% high and 2% for 50 bond lengths, and 1% high and 13% for 53 coordination numbers. Between like materials the Tauc gap did no better than predicting no change. There were too few cases to judge dielectric constant κ. No formation energy or thermal conductivity was compared.", "properties": {"density": {"bar": "met", "least_change_taken_as_resolved": "10%"}, "Young's modulus": {"bar": "missed, with an error in a change of 20%, against a bar of 13% and 44% for predicting no change", "least_change_taken_as_resolved": "22%"}, "refractive index": {"bar": "missed, with an error in a change of 11%, against a bar of 3.5% and 22% for predicting no change", "least_change_taken_as_resolved": "13%"}, "mean bond length": {"bar": "missed, with an error in a change of 2.7% among films, against a bar of 2% and 22% for predicting no change", "least_change_taken_as_resolved": "4%"}, "mean coordination number": {"bar": "missed, with an error in a change of 13% (15% among films), against a bar of 10% and 69% for predicting no change", "least_change_taken_as_resolved": "17%"}}, "failed": {"Tauc gap, between like materials": "an error in a change of 29%, against a bar of 9% and 24% for predicting no change"}}, "atoms_in_the_cell": {"Sb": 52, "Te": 48}, "density_g_per_cm3": 6.108, "youngs_modulus_gpa": 24.257, "mean_coordination": 2.84, "mean_bond_length_angstrom": 2.916, "formation_energy_ev_per_atom": 0.034, "refractive_index": 5.77, "bulk_modulus_gpa": 21.204, "shear_modulus_gpa": 9.263, "hse06_gap_between_levels_at_gamma_ev": 0.279, "failures": ["It gave no response to a field. Its gap in r²SCAN is under 0.25 eV, which is too narrow for a finite field."], "structure_from_the_learned_potential": {"cubic_cell_side_angstrom": 14.937, "positions_angstrom": {"Sb": [[1.462, 8.491, 0.724], [11.058, 7.42, 13.082], [1.954, 7.0, 4.825], [3.946, 8.663, 2.247], [12.306, 8.162, 10.536], [11.46, 2.819, 6.444], [13.86, 13.152, 10.615], [0.193, 13.717, 3.802], [8.485, 12.927, 3.659], [6.615, 0.514, 14.866], [5.372, 4.538, 13.332], [9.078, 14.91, 1.428], [4.499, 5.51, 8.845], [8.327, 4.811, 1.758], [14.312, 10.122, 4.88], [14.417, 3.054, 3.062], [3.618, 11.187, 4.261], [2.904, 1.621, 10.283], [9.15, 9.646, 12.824], [10.603, 4.83, 8.763], [9.315, 9.294, 9.15], [0.001, 9.116, 11.375], [5.349, 4.719, 4.389], [4.001, 0.42, 3.386], [4.888, 10.332, 8.328], [3.19, 2.976, 14.444], [11.101, 1.567, 3.864], [8.841, 7.644, 1.122], [9.522, 10.088, 4.982], [6.105, 11.205, 5.825], [10.903, 2.242, 14.831], [10.002, 2.526, 10.413], [2.191, 5.267, 0.996], [13.922, 2.077, 9.046], [12.799, 4.937, 4.752], [5.355, 12.934, 11.613], [12.291, 12.107, 14.273], [3.865, 7.85, 10.528], [7.372, 5.636, 8.344], [14.716, 6.048, 6.662], [13.067, 8.496, 6.937], [11.857, 8.081, 2.179], [11.916, 3.645, 12.375], [2.526, 2.161, 6.216], [9.477, 13.419, 11.304], [8.668, 14.556, 7.412], [5.719, 10.186, 0.446], [1.315, 4.241, 12.348], [4.528, 0.011, 8.322], [13.598, 1.371, 0.571], [2.684, 12.988, 0.014], [6.481, 14.047, 5.465]], "Te": [[4.623, 6.989, 5.949], [14.3, 1.188, 5.171], [11.156, 4.585, 1.677], [14.158, 1.95, 11.892], [9.676, 10.922, 0.356], [5.362, 2.504, 1.698], [12.669, 13.961, 1.814], [11.342, 14.616, 13.053], [7.623, 12.847, 13.44], [1.296, 7.374, 9.521], [7.551, 8.22, 7.199], [8.672, 5.882, 10.876], [2.015, 9.62, 6.18], [0.709, 14.766, 8.88], [0.165, 12.47, 13.071], [3.812, 10.736, 13.271], [8.554, 2.402, 6.945], [2.239, 3.948, 3.817], [7.399, 8.99, 3.086], [1.709, 0.535, 1.684], [5.28, 2.722, 6.714], [6.9, 7.973, 13.906], [6.838, 0.086, 9.941], [14.833, 10.895, 9.189], [6.968, 10.579, 10.276], [0.987, 11.204, 1.717], [7.825, 2.611, 13.466], [13.152, 5.482, 9.813], [11.726, 10.736, 3.215], [8.319, 1.873, 3.345], [10.656, 13.991, 5.173], [1.61, 3.691, 8.436], [3.162, 6.608, 13.042], [8.181, 5.371, 4.528], [11.432, 11.211, 11.462], [10.973, 7.441, 5.306], [5.041, 6.122, 1.701], [10.631, 11.213, 7.61], [11.424, 0.395, 9.103], [3.905, 0.156, 12.857], [2.615, 13.559, 5.501], [12.959, 8.916, 14.536], [13.856, 12.523, 6.227], [5.298, 3.444, 10.723], [14.555, 4.879, 14.491], [3.253, 12.478, 9.346], [14.635, 7.299, 2.75], [5.065, 13.043, 1.944]]}}, "structure_relaxed_by_dft": {"cubic_cell_side_angstrom": 15.017, "positions_angstrom": {"Sb": [[1.422, 8.466, 0.617], [11.083, 7.517, 13.218], [1.933, 7.124, 5.025], [3.863, 8.65, 2.194], [12.39, 8.194, 10.693], [11.561, 2.949, 6.419], [13.934, 13.313, 10.634], [0.287, 13.706, 3.889], [8.644, 12.987, 3.666], [6.632, 0.405, 14.958], [5.434, 4.496, 13.44], [9.147, 0.022, 1.431], [4.479, 5.556, 9.011], [8.259, 4.979, 1.679], [14.367, 10.221, 5.03], [14.444, 2.927, 3.103], [3.545, 11.24, 4.386], [2.859, 1.491, 10.471], [9.302, 9.835, 12.902], [10.659, 4.948, 8.882], [9.401, 9.27, 9.076], [15.003, 9.234, 11.581], [5.304, 4.687, 4.426], [4.027, 0.308, 3.362], [5.043, 10.273, 8.324], [3.17, 2.946, 14.476], [11.098, 1.648, 3.847], [8.909, 7.764, 1.083], [9.528, 10.251, 4.898], [6.118, 11.236, 5.792], [10.976, 2.299, 14.887], [10.093, 2.569, 10.437], [2.136, 5.2, 0.945], [14.076, 2.116, 8.975], [12.825, 5.041, 4.732], [5.413, 12.92, 11.638], [12.584, 12.331, 14.363], [3.953, 7.943, 10.708], [7.321, 5.634, 8.44], [14.703, 6.072, 6.74], [13.064, 8.499, 6.987], [12.036, 8.159, 2.209], [11.989, 3.716, 12.424], [2.568, 2.274, 6.271], [9.599, 13.49, 11.397], [8.783, 14.645, 7.416], [5.665, 10.174, 0.399], [1.233, 4.401, 12.437], [4.494, 14.951, 8.477], [13.717, 1.506, 0.504], [2.65, 12.835, 14.944], [6.588, 14.057, 5.396]], "Te": [[4.668, 6.987, 5.999], [14.266, 1.029, 5.16], [11.059, 4.527, 1.756], [14.239, 2.032, 11.897], [9.968, 11.037, 0.368], [5.277, 2.432, 1.635], [12.862, 14.108, 1.732], [11.394, 14.726, 13.183], [7.654, 12.86, 13.503], [1.345, 7.488, 9.783], [7.596, 8.16, 7.174], [8.747, 5.985, 10.904], [2.015, 9.66, 6.403], [0.708, 14.83, 8.856], [0.233, 13.366, 13.139], [3.765, 10.685, 13.211], [8.632, 2.43, 6.962], [2.163, 3.943, 3.951], [7.346, 9.111, 2.962], [1.729, 0.306, 1.689], [5.347, 2.604, 6.647], [7.002, 8.053, 13.955], [6.849, 0.026, 9.968], [14.816, 10.968, 9.311], [7.157, 10.609, 10.289], [0.96, 11.131, 1.606], [7.896, 2.523, 13.597], [13.234, 5.553, 10.009], [11.905, 10.825, 3.255], [8.313, 1.877, 3.337], [10.754, 14.122, 5.197], [1.637, 3.673, 8.6], [3.238, 6.62, 13.197], [8.108, 5.416, 4.449], [11.52, 11.341, 11.463], [11.039, 7.51, 5.219], [4.97, 6.115, 1.726], [10.585, 11.257, 7.493], [11.476, 0.394, 9.14], [3.976, 0.052, 12.909], [2.67, 13.641, 5.604], [13.077, 9.003, 14.592], [14.001, 12.554, 6.465], [5.262, 3.414, 10.818], [14.523, 5.019, 14.547], [3.281, 12.396, 9.35], [14.739, 7.366, 2.76], [5.108, 12.998, 2.012]]}}, "run_times": ["melt and quench on a learned NEP in LAMMPS, and an anneal on PET-MAD-S 1.6, 6 runs (100 atoms): 1,256 to 1,446 s each on 4 vCPUs (AMD EPYC, Intel Xeon).", "r²SCAN+rVV10 relaxation in VASP, 6 runs (100 atoms): 564 to 2,277 s each on 16 vCPUs (AMD EPYC, Intel Xeon).", "r²SCAN response to a field in VASP, with no result, 3 runs: 102 to 160 s each on 16 vCPUs (AMD EPYC).", "r²SCAN+rVV10 elastic constants in VASP, 5 runs (100 atoms): 1,213 to 2,089 s each on 16 vCPUs (AMD EPYC, Intel Xeon).", "HSE06 levels in VASP, 4 runs (100 atoms): 169 to 195 s each on 16 vCPUs (AMD EPYC, Intel Xeon).", "r²SCAN optical spectrum in VASP, 4 runs (100 atoms): 436 to 1,262 s each on 16 vCPUs (AMD EPYC, Intel Xeon).", "r²SCAN response to a field in VASP (100 atoms): 10,196 s on 16 vCPUs (AMD EPYC).", "r²SCAN+rVV10 elastic constants in VASP, with no result: 1,994 s on 16 vCPUs (AMD EPYC)."]}